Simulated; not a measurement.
{"formula": "LaPdPt3B", "space_group": "P6/mmm", "property": "relaxed structure and formation energy", "method": {"name": "r²SCAN", "program": "our DFT code", "known_error": "On alloys and other crystals with few anions or none in our tests, it missed measured formation enthalpies by 0.05 eV per atom and volumes by 1.5% on average. Its competing phases and elements may have used any of our builds. Put on one zero, their energies agreed within 0.13 meV per atom in nine of ten, but about one magnetic run in fifty ended in another state."}, "notes": ["A learned potential took the relaxation's first steps, and DFT finished it. No distortion of lower symmetry was looked for, except any that an order of spins or orbitals brings, so the crystal may be unstable against one.", "The values with spin–orbit coupling rest on a further run, with no atom moved. All the others leave it out. In our tests on six compounds, our DFT code and VASP differed by 0.01 eV per atom on average in the coupling's effect on the formation energy.", "The hull is built from a list of measured and predicted phases of these elements, in the same method. Most of those were relaxed by a learned potential and then loosely by DFT, which in a few left the potential's cell as it was.", "In our tests the cohesive energies of 22 transition metals missed by 0.4 eV per atom on average, and a compound carries its elements' errors in proportion.", "The states at the Fermi level are averaged over about 0.1 eV.", "A label such as La1 counts that element's sites, in the structure's order.", "Our list of phases has no other structure of this formula, so none was compared."], "structure": {"cell": {"a": 5.494, "c": 7.666}, "sites": [["La", "1a", 0, 0, 0], ["La", "1b", 0, 0, 0.5], ["Pd", "2c", "1/3", "2/3", 0], ["Pt", "6i", 0.5, 0, 0.3004], ["B", "2d", "1/3", "2/3", 0.5]], "relaxed_in": "r²SCAN", "before_relaxation": {"source": "a calculated one, made by putting other elements into a structure from the Materials Project or the Crystallography Open Database and relaxing it with the learned potential PET-OMat", "space_group": "P6/mmm", "cell": {"a": 5.523, "c": 7.717}, "sites": [["La", "1a", 0, 0, 0], ["La", "1b", 0, 0, 0.5], ["Pd", "2c", "1/3", "2/3", 0], ["Pt", "6i", 0.5, 0, 0.3009], ["B", "2d", "1/3", "2/3", 0.5]]}}, "values": {"formation_energy_eV_per_atom": -0.872, "energy_above_hull_meV_per_atom": 0, "cohesive_energy_eV_per_atom": 6.08, "band_gap_eV": 0.0, "states_at_fermi_level_per_eV_per_atom": 0.32, "unenhanced_sommerfeld_coefficient_mJ_per_K2_per_mol_of_atoms": 0.75, "density_g_per_cm3": 13.94, "volume_Å3_per_atom": 16.7, "magnetic_order": "none", "formation_energy_with_spin_orbit_eV_per_atom": -0.85, "band_gap_with_spin_orbit_eV": 0.0, "states_at_fermi_level_with_spin_orbit_per_eV_per_atom": 0.34, "dimensions_of_bonding": 3, "is_polar": false, "nearest_neighbours_Å": {"Pt–B": 2.2, "Pd–Pt": 2.8, "La–Pt": 3.14, "La–Pd": 3.17}, "neighbours": {"La1": "6 Pd at 3.17 Å, 12 Pt at 3.58 Å and 2 La at 3.83 Å", "La2": "12 Pt at 3.14 Å, 6 B at 3.17 Å and 2 La at 3.83 Å", "Pd": "6 Pt at 2.80 Å, 3 La at 3.17 Å and 3 Pd at 3.17 Å", "Pt": "2 B at 2.20 Å (92° apart), 5 Pt (4 at 2.75 and 1 at 3.06 Å), 2 Pd at 2.80 Å and 4 La (2 at 3.14 and 2 at 3.58 Å)", "B": "6 Pt at 2.20 Å and 3 La at 3.17 Å [BPt₆La₃ tricapped trigonal prism]"}, "lowest_mixture_of_other_formulas": [{"formula": "LaPt3B", "space_group": "P4mm", "share_of_atoms": 0.694, "formation_energy_eV_per_atom": -0.98, "structure_is_by_analogy": true}, {"formula": "LaPd2Pt3", "space_group": "P6/mmm", "share_of_atoms": 0.167, "formation_energy_eV_per_atom": -0.776, "structure_is_from": "OQMD"}, {"formula": "Pd4B", "space_group": "C2/c", "share_of_atoms": 0.139, "formation_energy_eV_per_atom": -0.246, "structure_is_from": "Alexandria"}], "energy_above_that_mixture_meV_per_atom": -28}, "notes_on_the_results": {"notes": ["The formation energy is relative to double hcp La, fcc Pd (ferromagnetic in r²SCAN, unlike the real metal; the moments lower that metal by about 10 meV per Pd atom), fcc Pt and α-rhombohedral B.", "The relaxed crystal is itself among the listed phases, one from OQMD.", "No lower state came from starting with parallel or opposed spins."]}, "run_times": {"relaxation_and_ground_state": ["The learned potential PET-MAD, first guess at the structure, which DFT may not use (12 atoms): 11 s on 4 vCPUs (Intel Xeon).", "Our DFT code, r²SCAN single point, 10 runs (12 atoms): from 10 s (240 k-points, light settings) to 24 s (245 k-points, spin-polarised, light settings) on 4 vCPUs (AMD EPYC), summing to 2.3 min.", "Our DFT code, r²SCAN single point, 4 runs (24 atoms, spin-polarised, light settings): from 13 s (147 k-points) to 27 s (120 k-points) on 16 vCPUs (AMD EPYC), summing to 79 s.", "Our DFT code, r²SCAN relaxation, 2 runs (12 atoms): 10 s (245 k-points, 5 steps) and 11 s (567 k-points, 4 steps) on 16 vCPUs (AMD EPYC).", "Our DFT code, r²SCAN single point with band energies (12 atoms, 245 k-points, bands at 109 k-points): 12 s on 16 vCPUs (AMD EPYC).", "Our DFT code, r²SCAN single point with density of states (12 atoms, 108 k-points, 864-point k-mesh for the density of states): 23 s on 4 vCPUs (AMD EPYC).", "Our DFT code, r²SCAN+SOC single point with density of states (12 atoms, 108 k-points, 864-point k-mesh for the density of states): 24 s on 16 vCPUs (AMD EPYC).", "Together these used 48 vCPU-minutes."]}}